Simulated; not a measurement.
{"formula": "C26H26Cd2N4O10", "space_group": "P-1", "property": "one free layer's structure and bands, and the energy to peel it off the crystal", "method": {"name": "r²SCAN+rVV10, with HSE06 for the gap that is marked so", "program": "dft", "known_error": "In our tests its exfoliation energies lay within the wide scatter of measurements for three crystals and 35% under the one measurement for a fourth, the gaps of 11 monolayers were on average a fifth narrower than tunnelling spectra give on a substrate (which itself narrows them), and the ionisation energies of three dichalcogenides were within 0.15 eV of the usual values on a substrate, so that with the narrow gaps their affinities came out 0.4 to 0.6 eV too large, while wide-gap BN's ionisation energy was 1.5 eV too small. Those tests were all without HSE06."}, "notes": ["The layers touch through hydrogen atoms and may be held by hydrogen bonds, which hold none of the crystals in our tests.", "Here k is in the reciprocal vectors of the layer's cell.", "The layer's values leave out spin–orbit coupling.", "The shortest contact between the crystal's layers is H–O.", "The layer was relaxed with about 14 Å of vacuum between its images, keeping its symmetry, and wasn't tested for distortions or unstable vibrations. Its cell is converged to about 0.3% by its stress, with any steps made between relaxations in fixed cells.", "The space group and the ground state are the bulk crystal's, as are the sizes of the errors in the later notes, though their warnings about the method hold for the layer too.", "The remaining notes are on the crystal's structure and ground state.", "The gap in r²SCAN+rVV10 is typically 20 to 30% too narrow, by our tests."], "caution": "Some of these results are doubtful; see the notes after them.", "structure": {"free_layer": {"layer_group_in_its_standard_setting": "p-1", "cell": {"a": 9.305, "b": 10.228, "gamma": 114.63}, "columns": ["element", "x", "y", "height_Å"], "atoms": [["N", 0.8231, 0.0504, -0.647], ["N", 0.0011, 0.7565, -0.318], ["N", 0.9989, 0.2435, 0.318], ["N", 0.1769, 0.9496, 0.647], ["H", 0.1702, 0.2335, -4.774], ["H", 0.2655, 0.4848, -3.931], ["H", 0.5862, 0.8236, -3.869], ["H", 0.6253, 0.9824, -3.818], ["H", 0.2795, 0.07, -3.798], ["H", 0.9777, 0.0277, -2.128], ["H", 0.0187, 0.6405, -1.946], ["H", 0.8228, 0.6124, -1.501], ["H", 0.5655, 0.4038, -1.128], ["H", 0.2399, 0.85, -1.005], ["H", 0.8689, 0.3995, -0.929], ["H", 0.1997, 0.2711, -0.889], ["H", 0.1633, 0.5217, -0.529], ["H", 0.8367, 0.4783, 0.529], ["H", 0.8003, 0.7289, 0.889], ["H", 0.1311, 0.6005, 0.929], ["H", 0.7601, 0.15, 1.005], ["H", 0.4345, 0.5962, 1.128], ["H", 0.1772, 0.3876, 1.501], ["H", 0.9813, 0.3595, 1.946], ["H", 0.0223, 0.9723, 2.128], ["H", 0.7205, 0.93, 3.798], ["H", 0.3747, 0.0176, 3.818], ["H", 0.4138, 0.1764, 3.869], ["H", 0.7346, 0.5152, 3.931], ["H", 0.8298, 0.7665, 4.774], ["Cd", 0.5881, 0.8898, -1.294], ["Cd", 0.4119, 0.1102, 1.294], ["C", 0.2583, 0.2713, -3.989], ["C", 0.3109, 0.4115, -3.522], ["C", 0.3183, 0.1795, -3.445], ["C", 0.4243, 0.4608, -2.509], ["C", 0.4287, 0.2268, -2.409], ["C", 0.4824, 0.6127, -2.038], ["C", 0.4817, 0.3676, -1.944], ["C", 0.4876, 0.126, -1.782], ["C", 0.9652, 0.0889, -1.296], ["C", 0.9373, 0.6248, -1.113], ["C", 0.0756, 0.2092, -0.705], ["C", 0.1525, 0.8539, -0.318], ["C", 0.9215, 0.4942, -0.284], ["C", 0.0785, 0.5058, 0.284], ["C", 0.8475, 0.1461, 0.318], ["C", 0.9244, 0.7908, 0.705], ["C", 0.0627, 0.3752, 1.113], ["C", 0.0348, 0.9111, 1.296], ["C", 0.5124, 0.874, 1.782], ["C", 0.5183, 0.6324, 1.944], ["C", 0.5176, 0.3873, 2.038], ["C", 0.5713, 0.7732, 2.409], ["C", 0.5757, 0.5392, 2.509], ["C", 0.6817, 0.8205, 3.445], ["C", 0.6891, 0.5885, 3.522], ["C", 0.7417, 0.7287, 3.989], ["O", 0.6745, 0.9159, -3.736], ["O", 0.4115, 0.6876, -2.45], ["O", 0.4719, 0.0147, -2.431], ["O", 0.6009, 0.6632, -1.272], ["O", 0.5501, 0.1555, -0.637], ["O", 0.4499, 0.8445, 0.637], ["O", 0.3991, 0.3368, 1.272], ["O", 0.5281, 0.9853, 2.431], ["O", 0.5885, 0.3124, 2.45], ["O", 0.3255, 0.0841, 3.736]], "relaxed_in": "r²SCAN+rVV10"}, "bulk_crystal": {"cell": {"a": 8.297, "b": 9.079, "c": 10.054, "alpha": 70.39, "beta": 66.08, "gamma": 79.93}, "sites": [["N", "2i", 0.0456, 0.0111, 0.2219], ["N", "2i", 0.0869, 0.8155, 0.9172], ["H", "2i", 0.0659, 0.1561, 0.4814], ["H", "2i", 0.1272, 0.2463, 0.1197], ["H", "2i", 0.1213, 0.8629, 0.5493], ["H", "2i", 0.1067, 0.186, 0.7132], ["H", "2i", 0.1573, 0.5482, 0.5562], ["H", "2i", 0.2094, 0.8321, 0.2966], ["H", "2i", 0.2572, 0.0253, 0.2743], ["H", "2i", 0.2759, 0.9666, 0.8904], ["H", "2i", 0.4083, 0.901, 0.4535], ["H", "2i", 0.4769, 0.2063, 0.3404], ["H", "2i", 0.4806, 0.6689, 0.0632], ["H", "2i", 0.4952, 0.2224, 0.756], ["H", "2i", 0.4684, 0.3068, 0.1048], ["Cd", "2i", 0.176, 0.5874, 0.0474], ["C", "2i", 0.0408, 0.1605, 0.136], ["C", "2i", 0.0394, 0.923, 0.4829], ["C", "2i", 0.0867, 0.0639, 0.7744], ["C", "2i", 0.1522, 0.9447, 0.315], ["C", "2i", 0.1679, 0.9551, 0.8617], ["C", "2i", 0.2498, 0.459, 0.7997], ["C", "2i", 0.2462, 0.4548, 0.3067], ["C", "2i", 0.2543, 0.4514, 0.5532], ["C", "2i", 0.312, 0.3863, 0.4336], ["C", "2i", 0.3197, 0.3918, 0.6694], ["C", "2i", 0.4332, 0.2584, 0.4326], ["C", "2i", 0.4448, 0.2672, 0.6652], ["C", "2i", 0.4991, 0.1993, 0.548], ["O", "2i", 0.097, 0.5231, 0.8322], ["O", "2i", 0.1693, 0.5879, 0.2909], ["O", "2i", 0.273, 0.3756, 0.2155], ["O", "2i", 0.3458, 0.4505, 0.8734], ["O", "2i", 0.4341, 0.7177, 0.9828]], "relaxed_in": "r²SCAN+rVV10", "starting_structure": "a measured one from the Crystallography Open Database"}}, "values": {"exfoliation_energy_meV_per_Å2": 23.6, "exfoliation_energy_meV_per_atom": 30, "exfoliation_energy_without_relaxing_the_layer_meV_per_Å2": 28.9, "layer_band_gap_eV": 3.68, "layer_gap_is_direct": true, "layer_valence_top_at": "k = (0, 0.5)", "layer_conduction_bottom_at": "k = (0, 0.5)", "layer_band_gap_hse06_eV": 4.47, "layer_ionisation_energy_eV": 5.98, "layer_electron_affinity_eV": 2.3, "layer_magnetic_order": "none", "layer_thickness_between_outermost_nuclei_Å": 9.55, "layer_strain_when_freed_percent": {"least": -4.3, "greatest": 5.2}, "layer_spacing_in_the_crystal_Å": 7.58, "shortest_contact_between_layers_Å": 1.71}, "ground_state": {"method": "r²SCAN+rVV10", "program": "dft", "energy_above_hull_meV_per_atom": 151, "magnetic_order": "none"}, "notes_on_the_results": {"notes": ["The layer changes its shape when it's freed, with atoms moving by up to 1.2 Å.", "Where the edges lie is less sure than the gap, since other valleys may come close.", "In HSE06, by the DFT code, at the same positions and without spin–orbit coupling, the layer's gap is 4.47 eV, direct or nearly so. The crystal's gap in HSE06 is 4.35 eV."]}, "run_times": {"this_property": ["r²SCAN+rVV10 single point, 15 runs (68 atoms): from 13 s to 22 s (both of those: 36 k-points) on 16 vCPUs (AMD EPYC), summing to 4.4 min.", "r²SCAN+rVV10 relaxation in a fixed cell, 11 runs (68 atoms): from 37 s (36 k-points, 11 steps) to 73 s (9 k-points, cell with vacuum, 15 steps) on 16 vCPUs (AMD EPYC), summing to 11 min.", "r²SCAN+rVV10 single point with band energies, 2 runs (68 atoms, 9 k-points, cell with vacuum): 49 s (bands at 37 k-points) and 50 s (bands at 35 k-points) on 16 vCPUs (AMD EPYC).", "HSE06 single point with band energies, 2 runs (68 atoms, bands at 3 k-points): 31 s (12 k-points) and 52 s (4 k-points, cell with vacuum) on 32 vCPUs (AMD EPYC).", "Together these used 5.2 vCPU-hours."]}}